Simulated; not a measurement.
{"formula": "Cu2SiTe3", "space_group": "Cc", "property": "surface energy and band edges", "of": {"face": "(0 1 0)", "termination": "CuSiTe2, with Cu2Te2 at 2.07 Å beneath it as cut"}, "method": {"name": "r²SCAN+rVV10 on a slab, with HSE06 for the band edges that are marked so", "program": "dft", "known_error": "In our tests on ten faces, ionisation energies were on average 0.4 eV off in HSE06 and 0.8 in r²SCAN, and up to 1.1 and 1.7 too low (MgO), and seven faces' affinities 0.3 and 0.4 eV off on average, and up to 0.9 and 1.2; the surface energy is untested."}, "notes": ["The band edges are the crystal's own, and leave out the face's states in the gap.", "The cut breaks 4.1 Cu–Te (2.54 Å) and 4.1 Si–Te (2.60 Å) bonds per nm², for the two new faces together.", "The slab is bare and stoichiometric. A learned potential (PET-OMat) chose its cut and starting positions, from which r²SCAN+rVV10 relaxed it, with its middle held. A reconstruction may have been missed.", "The remaining notes are on the crystal's structure and ground state.", "The ground state's two gaps alone don't show whether spin–orbit coupling has inverted the bands.", "r²SCAN+rVV10 puts Cu's and Ag's filled d levels too high, so such a compound's gap is typically 0.6 to 1.1 eV too narrow, and can close.", "With spin–orbit coupling a gap in r²SCAN+rVV10 is usually too narrow, unless the bands are inverted, so it needn't be nearer the real one than the gap without."], "caution": "Some of these results are doubtful; see the notes after them.", "structure": {"cell": {"a": 7.191, "b": 12.532, "c": 7.208, "beta": 108.97}, "sites": [["Cu", "4a", 0, 0.0851, 0], ["Cu", "4a", 0.0127, 0.2534, 0.5045], ["Si", "4a", 0.0219, 0.415, 0.0201], ["Te", "4a", 0.3799, 0.084, 0.1345], ["Te", "4a", 0.3858, 0.2481, 0.6329], ["Te", "4a", 0.391, 0.4151, 0.1265]], "relaxed_in": "r²SCAN+rVV10", "starting_structure": "a calculated one from the Materials Project", "slab": {"atoms": 36, "thickness_A": 18.8, "surface_cell": {"a": 7.19, "b": 7.21, "gamma": 109.0}}}, "values": {"surface_energy_J_per_m2": 0.53, "ionisation_energy_eV": 4.61, "electron_affinity_eV": 4.2, "ionisation_energy_hse06_eV": 4.92, "electron_affinity_hse06_eV": 4.04, "gap_at_face_eV": 0.21, "empty_surface_states_below_conduction_bottom_eV": 0.19, "tensile_surface_stress_averaged_over_directions_N_per_m": 0.7, "outer_atoms_move_out_from_slab_middle_A": {"Cu": -0.63, "Te": {"least": 0.18, "greatest": 0.29}, "Si": -0.53}}, "ground_state": {"method": "r²SCAN+rVV10", "program": "dft", "energy_above_hull_meV_per_atom": 21, "magnetic_order": "none"}, "notes_on_the_results": {"notes": ["The values leave out spin–orbit coupling, which takes the crystal's gap from 0.40 to 0.25 eV, and can move both band edges. If it inverts the bands, the real face may have states that cross the gap.", "Another cut of this face gives 0.65 J/m².", "The remaining notes are on the crystal's structure and ground state.", "Only estimates put some other structures of this formula higher, so one may still be lower. They rest on stored DFT results in the DFT code's r²SCAN, shifted by a fit to the scale of the DFT code's r²SCAN+rVV10. Only the shift depends on structures that a learned potential relaxed."]}, "run_times": {"this_property": ["The learned potential PET-OMat, first guess at the structure, which DFT may not use (12 atoms): 11 s on 4 vCPUs (AMD EPYC).", "The learned potential PET-OMat, screening and relaxations of candidate slabs, 5 runs (at most 128 atoms): from 68 s (1 face) to 6.2 min (15 faces) on 16 vCPUs (AMD EPYC), summing to 12 min.", "r²SCAN+rVV10 single point, 8 runs: from 26 s (12 atoms, 80 k-points) to 12 min (12 atoms, 704 k-points) on 4 vCPUs, summing to 28 min.", "r²SCAN+rVV10 single point, 25 runs: from 15 s (24 atoms, 9 k-points, cell with vacuum) to 9.6 min (120 atoms, 24 k-points, cell with vacuum) on 16 vCPUs, summing to 54 min.", "r²SCAN+rVV10 single point, 2 runs (cell with vacuum): 5 s (72 atoms, 8 k-points) and 6 s (36 atoms, 48 k-points) on one H100 GPU.", "r²SCAN+rVV10 single point, 5 runs: from 51 s (24 atoms, 48 k-points) to 1.8 min (12 atoms, 640 k-points) on 4 vCPUs, summing to 6.0 min.", "r²SCAN+rVV10 relaxation in a fixed cell (24 atoms, 16 k-points, cell with vacuum, 5 steps): 1.7 min on 4 vCPUs (AMD EPYC 9R45).", "r²SCAN+rVV10 relaxation in a fixed cell, 12 runs (cell with vacuum): from 39 s (24 atoms, 12 k-points, 6 steps) to 12 min (120 atoms, 12 k-points, 8 steps) on 16 vCPUs, summing to 35 min.", "r²SCAN+rVV10 single point with band energies, 3 runs (36 atoms, bands at 20 k-points, cell with vacuum): from 51 s (16 k-points) to 2.6 min (56 k-points) on 16 vCPUs (AMD EPYC), summing to 4.5 min.", "r²SCAN+rVV10 single point with band energies, 2 runs (12 atoms, bands at 1 k-point): 16 s (4×4×4 k-mesh) and 19 s (60 k-points) on 4 vCPUs (AMD EPYC).", "HSE06 single point with band energies (12 atoms, 60 k-points, bands at 4 k-points): 56 s on 16 vCPUs (AMD EPYC).", "HSE06 single point (12 atoms, 60 k-points): 3.5 min on 16 vCPUs (AMD EPYC).", "HSE06 single point, 5 runs (cell with vacuum): from 75 s (24 atoms, 9 k-points) to 17 min (72 atoms, 6 k-points) on 16 vCPUs (AMD EPYC), summing to 26 min.", "Together these used 38 vCPU-hours and 11 s of an H100.", "These runs were for 9 cuts of its faces together."]}}